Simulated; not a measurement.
{"formula": "YSc2RhGa3Ge2", "space_group": "Amm2", "property": "Bader charges", "method": {"name": "r²SCAN, with Bader's analysis of the density", "program": "our DFT code", "known_error": "In our tests on over 100 crystals, our DFT code's and VASP's mean charges of an element differed by 0.01 e in the median, and by about 0.3 e at most, in perchlorates, where our DFT code's match a calculation with all the electrons."}, "notes": ["Sites are numbered by element in the order of the structure's list, and are given only where an element's atoms differ by 0.05 e or more.", "A Bader charge is not an oxidation state: in a salt it's usually smaller, and in an alloy it also counts how the atoms share the space.", "Our own script averages the atoms' charges, and gives any maximum of the density on a bond between two like atoms of a non-metal or metalloid to those atoms.", "Electrons between the atoms, as in an electride, count as an atom's unless the density has a maximum there."], "values": {"mean_charges_e": {"Y": 1.6, "Sc": 1.53, "Rh": -1.39, "Ga": -0.06, "Ge": -1.53}, "charges_of_unlike_sites_e": {"Ga1": -0.03, "Ga2": -0.08}, "mean_basin_volumes_Å3": {"Y": 15.2, "Sc": 11.8, "Rh": 21.7, "Ga": 17.0, "Ge": 25.3}}, "structure": {"cell": {"a": 4.104, "b": 11.794, "c": 6.691}, "sites": [["Y", "2a", 0, 0, 0], ["Sc", "4d", 0, 0.2056, 0.382], ["Rh", "2a", 0, 0, 0.5714], ["Ga", "2b", 0.5, 0, 0.3455], ["Ga", "4e", 0.5, 0.1188, 0.6994], ["Ge", "4e", 0.5, 0.1722, 0.0849]], "relaxed_in": "r²SCAN", "starting_structure": "a calculated one from the Open Quantum Materials Database"}, "ground_state": {"method": "r²SCAN", "program": "our DFT code", "energy_above_hull_meV_per_atom": 6, "magnetic_order": "none"}, "run_times": {"this_property": ["Our DFT code, r²SCAN single point with Bader charges (9 atoms, 540 k-points): 53 s on 4 vCPUs (AMD EPYC)."]}}